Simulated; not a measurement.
{"film": "amorphous SiOₓ with x = 1.75", "gas": "HF", "bond": "Si–O", "reaction": "Si–O + HF → Si–F + H–O", "method": "Plane-wave PAW DFT in VASP 6.6.1, at Γ, in fixed periodic cells with one molecule and no spin. The learned potential PET-MAD, with D3(BJ), proposed paths from each bond's roomiest sides, chose the bonds that DFT repeats, and chose the optimiser's steps. r²SCAN+rVV10 converged every minimum and saddle on its own forces at 400 eV, and relaxed down both sides of each saddle. Vibrations, and the energies that an outcome or a doubt quotes, are also at those settings. The other energies are single points at those structures, at 600 eV and with harder PAW datasets for most non-metals, in r²SCAN+rVV10, r²SCAN, rev-vdW-DF2 and PBE0-D3(BJ), of which the last three may prefer other structures. The top and the products were also tried as a triplet and with opposed spins, in r²SCAN+rVV10.", "cells": "The film is modelled by 5 periodic cells, with no surface, which were chosen from 12 for a low energy and a wide gap. Each was built from chosen groups, with no dangling bond, by Wooten, Winer and Weaire's bond switching on our own rough springs, at a chosen 2.2 g/cm³, so its chemistry is assumed, and a deposited film has more defects. The learned potential PET-MAD-S 1.6 then relaxed each, with or without a brief anneal, and kept whichever of 30 or more local disturbances lowered it, and r²SCAN+rVV10 relaxed it to zero stress. This record uses 3 of them, with their atoms relaxed again in VASP.", "atoms_in_a_cell": {"Si": 40, "O": 70}, "check_against_measurements": "These reactions missed our check against the literature, which is thin, and covers only H₂O and H₂ at Si–O, Ge–O, Si–Si and Si–N. With zero-point energies, r²SCAN+rVV10's lowest energies of reaction were 0.5 to 1.6 eV under four measured enthalpies, in silica, a sodium silicate and amorphous silicon, with one sign right. That mean error of 1.1 eV, or 530% of their size, misses both our first mark of 35% and the looser 0.3 eV that replaced it. Looking afterwards, we found each measured value between our lowest and typical ones, so these quickly made cells' most strained bonds are probably weaker than those that such measurements see. Only two of three measured orders were right, as H₂ came out harder to free from silicon than from its nitride. Two barriers met their mark of 25% on average, which says little: H₂'s release from silicon was 36% too high, and SiO₂'s typical barrier for H₂O matched a value that a model only extrapolates from the growth of cracks.", "known_errors": "In 14 such reactions of small molecules, all four functionals put the top too low against CCSD(T), by 0.16 to 0.23 eV on average (12 to 18%). So their agreement doesn't bound the error, and a rate may be 10³ to 10⁴ times too high at 25 °C, though tunnelling would raise the true one. Their energies of reaction were 0.03 to 0.05 eV off (4 to 8%). At 26 bonds in films, none of them a sulphide or selenide, our second DFT code agreed in r²SCAN+rVV10 to about 0.01 eV (1 to 2%). So did a 2×2×2 mesh, but for In₂O₃ and silicon's Si–Si, where it was 0.05 to 0.08 eV higher (3 to 13%). The search can miss the molecule's lowest pose near a bond, which leaves a barrier too low. The rest is by the learned potential. In a cell twice as wide, tops moved by 0.05 eV on average (3%) and products by 0.08 eV (13%), mostly down. The choice of random bonds leaves a typical value unsure by about 0.2 eV (11% of a top, and 27% of an energy of reaction), and a lowest value depends on these cells' few most strained bonds. In eight cases of silicon's compounds with no metal, a search with twice the effort moved no lowest or median top or energy of reaction by over 0.07 eV (7% of their mean size).", "definitions": "The molecule H–Y splits across one of the film's bonds M–X, to give M–Y and X–H. Here M is Si, X is O, and Y is the molecule's F. Energies over the free gas include the strain of making room in a cell of fixed volume, which a surface would spare, and which can outweigh the bonds' own energies in a dense film or for a large molecule. The molecule reacts alone, inside the film. A second molecule, a surface, a charge or a radical can lower the barrier greatly. Other reactions, as where H goes to an atom that isn't bonded to M, weren't searched, and may be easier or end lower. These products too may lie lower once they have moved further apart. The top is the path's highest saddle, and the barrier counts from the lowest minimum found before it, which is usually the intact molecule near the bond or bound to M. Its way through the film to that minimum isn't included, and may be the slower step. The potential also proposed other forms of the molecule and of the products near the path's two ends, and the ways between those and the path weren't followed. The energy of reaction is that of the products' lowest form found. Where the film relaxed lower once the gas was taken away, energies count from that. Rates are for one bond, by harmonic transition-state theory, with no tunnelling or back reaction. Only the molecule, M, X and X's own H vibrate, none more softly than 60 cm⁻¹. A prefactor goes with the barrier as given, and so holds the zero-point term. The rate at 1 bar is the rate once there times the chance that a molecule is there, in equilibrium with an ideal gas, and free energies have each gas at 1 bar. The film needn't last at these temperatures.", "search": "The cells have 420 such bonds. The potential searched 24 at random, and 24 more whose tops or products were their cell's lowest in a quicker look at the rest. At the random ones it found a saddle at 24. Those counts aren't DFT's.", "summary_eV": {"the lowest top over the free gas": {"r²SCAN+rVV10": 0.16, "r²SCAN": 0.3, "rev-vdW-DF2": 0.21, "PBE0-D3(BJ)": 0.31}, "the barrier at the bond with the lowest top": {"r²SCAN+rVV10": 0.69, "r²SCAN": 0.68, "rev-vdW-DF2": 0.6, "PBE0-D3(BJ)": 0.69}, "the lowest energy of reaction": {"r²SCAN+rVV10": -1.02, "r²SCAN": -0.88, "rev-vdW-DF2": -0.74, "PBE0-D3(BJ)": -0.88}, "a typical top over the free gas": {"r²SCAN+rVV10": 0.99, "r²SCAN": 1.15, "rev-vdW-DF2": 1.03, "PBE0-D3(BJ)": 1.17, "note": "It's over 3 bonds. M and X stay bonded at 3 of them. A doubt at one of them: The path's own end is only 0.13 eV under its top, so the way on to the products' lowest form may pass higher."}, "a typical barrier": {"r²SCAN+rVV10": 1.46, "r²SCAN": 1.47, "rev-vdW-DF2": 1.38, "PBE0-D3(BJ)": 1.51, "note": "It's over 3 bonds. M and X stay bonded at 3 of them. A doubt at one of them: The path's own end is only 0.13 eV under its top, so the way on to the products' lowest form may pass higher."}, "a typical energy of reaction": {"r²SCAN+rVV10": 0.48, "r²SCAN": 0.63, "rev-vdW-DF2": 0.6, "PBE0-D3(BJ)": 0.64, "note": "It's over 3 bonds. M and X stay bonded at 3 of them."}}, "methods_agree_on": {"the sign of the lowest energy of reaction": true, "the sign of a typical energy of reaction": true, "the order of the bonds' tops": true, "the order of their energies of reaction": true}, "bonds": [{"cell": 1, "atoms_M_and_X": [14, 93], "chosen_for": "being typical", "outcome": "The path has one saddle. The barrier counts from another minimum of the molecule's, which lies 0.06 eV under the path's start. The products' lowest form is 0.08 eV under the path's own end. M and X stay bonded in the products.", "over_the_free_gas_and_the_bare_film_eV": {"before the top": {"r²SCAN+rVV10": -0.48, "r²SCAN": -0.34, "rev-vdW-DF2": -0.39, "PBE0-D3(BJ)": -0.38}, "top": {"r²SCAN+rVV10": 0.83, "r²SCAN": 0.99, "rev-vdW-DF2": 0.92, "PBE0-D3(BJ)": 0.99}, "products": {"r²SCAN+rVV10": 0.24, "r²SCAN": 0.4, "rev-vdW-DF2": 0.51, "PBE0-D3(BJ)": 0.38}}, "barrier_eV": {"r²SCAN+rVV10": 1.31, "r²SCAN": 1.33, "rev-vdW-DF2": 1.31, "PBE0-D3(BJ)": 1.38}, "r²SCAN+rVV10": {"zero-point_energies_to_add_eV": {"before the top": 0.07, "top": 0.0, "products": 0.11}, "top's_imaginary_wavenumber_with_the_rest_of_the_film_held_per_cm": 491, "bare_film": {"M's_neighbours_Å": "O 1.60, O 1.61, O 1.62, O 1.62", "X's_neighbours_Å": "Si 1.62, Si 1.63", "angles_at_X_from_M_degrees": [125], "distances_Å": {"M–X": 1.62}, "Bader_charges": {"M": 3.26, "X": -1.63}, "gap_at_Γ_eV": {"r²SCAN+rVV10": 5.02, "PBE0-D3(BJ)": 6.75}}, "before the top": {"distances_Å": {"M–X": 1.62, "M–Y": 3.6, "Y–H": 0.95, "X–H": 3.5}, "Bader_charges": {"M": 3.26, "X": -1.63, "Y": -0.79, "H": 0.75}, "Y's_neighbours_Å": "H 0.95", "gap_at_Γ_eV": {"r²SCAN+rVV10": 5.0, "PBE0-D3(BJ)": 6.73}}, "top": {"distances_Å": {"M–X": 1.77, "M–Y": 1.96, "Y–H": 1.21, "X–H": 1.16}, "Bader_charges": {"M": 3.27, "X": -1.55, "Y": -0.8, "H": 0.68}, "gap_at_Γ_eV": {"r²SCAN+rVV10": 5.02, "PBE0-D3(BJ)": 6.75}}, "products": {"distances_Å": {"M–X": 2.07, "M–Y": 1.6, "Y–H": 2.38, "X–H": 0.98}, "Bader_charges": {"M": 3.28, "X": -1.51, "Y": -0.86, "H": 0.69}, "Y's_neighbours_Å": "Si 1.60", "gap_at_Γ_eV": {"r²SCAN+rVV10": 4.92, "PBE0-D3(BJ)": 6.66}}, "atoms_about_M_at_the_top_Å": "Si(M) 0.00 0.00 0.00; O 0.60 -1.33 0.66; O 0.94 0.51 -1.23; O -1.38 -0.64 -0.64; O(X) -0.93 1.39 0.58; F(Y) 1.08 1.01 1.30; H(H) 0.02 1.60 1.20; Si 0.62 1.60 -2.38; Si -1.38 2.60 -0.48; O -0.85 2.20 -1.96; O -0.65 -0.30 3.42; O -0.50 3.80 0.10; O -2.97 2.83 -0.45; O 1.92 0.21 3.81", "rates": {"25 °C": {"log10_prefactor_per_s": 13.0, "log10_rate_once_there_per_s": -9.2, "log10_rate_at_1_bar_per_s": -9.2, "its_range_over_the_methods": [-11.2, -9.2], "free_energy_of_reaction_eV": 0.77}, "400 °C": {"log10_prefactor_per_s": 12.2, "log10_rate_once_there_per_s": 2.4, "log10_rate_at_1_bar_per_s": -0.8, "its_range_over_the_methods": [-2.1, -0.8], "free_energy_of_reaction_eV": 1.34}, "900 °C": {"log10_prefactor_per_s": 11.9, "log10_rate_once_there_per_s": 6.3, "log10_rate_at_1_bar_per_s": 1.9, "its_range_over_the_methods": [1.2, 1.9], "free_energy_of_reaction_eV": 2.08}}}}, {"cell": 1, "atoms_M_and_X": [22, 65], "chosen_for": "a low top", "outcome": "The path has one saddle. M and X stay bonded in the products.", "over_the_free_gas_and_the_bare_film_eV": {"before the top": {"r²SCAN+rVV10": -0.4, "r²SCAN": -0.23, "rev-vdW-DF2": -0.24, "PBE0-D3(BJ)": -0.22}, "top": {"r²SCAN+rVV10": 0.39, "r²SCAN": 0.56, "rev-vdW-DF2": 0.45, "PBE0-D3(BJ)": 0.6}, "products": {"r²SCAN+rVV10": -0.13, "r²SCAN": 0.05, "rev-vdW-DF2": -0.05, "PBE0-D3(BJ)": 0.1}}, "barrier_eV": {"r²SCAN+rVV10": 0.78, "r²SCAN": 0.79, "rev-vdW-DF2": 0.69, "PBE0-D3(BJ)": 0.82}, "r²SCAN+rVV10": {"zero-point_energies_to_add_eV": {"before the top": 0.08, "top": -0.01, "products": 0.1}, "top's_imaginary_wavenumber_with_the_rest_of_the_film_held_per_cm": 603, "bare_film": {"M's_neighbours_Å": "O 1.62, O 1.62, O 1.62, O 1.63", "X's_neighbours_Å": "Si 1.63, Si 1.64", "angles_at_X_from_M_degrees": [119], "distances_Å": {"M–X": 1.63}, "Bader_charges": {"M": 3.26, "X": -1.63}, "gap_at_Γ_eV": {"r²SCAN+rVV10": 5.02, "PBE0-D3(BJ)": 6.75}}, "before the top": {"distances_Å": {"M–X": 1.65, "M–Y": 3.46, "Y–H": 0.96, "X–H": 1.55}, "Bader_charges": {"M": 3.26, "X": -1.61, "Y": -0.8, "H": 0.74}, "Y's_neighbours_Å": "H 0.96", "gap_at_Γ_eV": {"r²SCAN+rVV10": 5.1, "PBE0-D3(BJ)": 6.82}}, "top": {"distances_Å": {"M–X": 1.74, "M–Y": 2.02, "Y–H": 1.26, "X–H": 1.13}, "Bader_charges": {"M": 3.26, "X": -1.57, "Y": -0.8, "H": 0.7}, "gap_at_Γ_eV": {"r²SCAN+rVV10": 5.05, "PBE0-D3(BJ)": 6.78}}, "products": {"distances_Å": {"M–X": 1.82, "M–Y": 1.7, "Y–H": 2.13, "X–H": 0.98}, "Bader_charges": {"M": 3.28, "X": -1.53, "Y": -0.86, "H": 0.7}, "Y's_neighbours_Å": "Si 1.70", "gap_at_Γ_eV": {"r²SCAN+rVV10": 4.99, "PBE0-D3(BJ)": 6.73}}, "atoms_about_M_at_the_top_Å": "Si(M) 0.00 0.00 0.00; O -0.13 -1.01 1.27; O -0.18 1.61 0.14; O 1.60 -0.21 -0.37; O(X) -0.50 -0.61 -1.55; F(Y) -2.02 -0.12 -0.09; H(H) -1.57 -0.51 -1.20; Si 0.46 -0.53 -2.93; Si -1.27 2.77 -0.32; O 0.93 1.02 -3.02; O -2.69 -2.70 -1.24; Si -3.38 2.24 0.51; O -0.48 -1.00 -4.14; O -3.64 -2.22 1.28; O -4.30 1.29 -0.44", "rates": {"25 °C": {"log10_prefactor_per_s": 13.9, "log10_rate_once_there_per_s": 0.6, "log10_rate_at_1_bar_per_s": -0.7, "its_range_over_the_methods": [-4.2, -0.7], "free_energy_of_reaction_eV": 0.4}, "400 °C": {"log10_prefactor_per_s": 13.1, "log10_rate_once_there_per_s": 7.3, "log10_rate_at_1_bar_per_s": 2.7, "its_range_over_the_methods": [1.1, 2.7], "free_energy_of_reaction_eV": 0.97}, "900 °C": {"log10_prefactor_per_s": 12.9, "log10_rate_once_there_per_s": 9.5, "log10_rate_at_1_bar_per_s": 3.9, "its_range_over_the_methods": [3.0, 3.9], "free_energy_of_reaction_eV": 1.72}}}}, {"cell": 1, "atoms_M_and_X": [35, 103], "chosen_for": "being typical", "outcome": "The path has one saddle. The products' lowest form is 0.20 eV under the path's own end. M and X stay bonded in the products.", "over_the_free_gas_and_the_bare_film_eV": {"before the top": {"r²SCAN+rVV10": -0.49, "r²SCAN": -0.35, "rev-vdW-DF2": -0.4, "PBE0-D3(BJ)": -0.39}, "top": {"r²SCAN+rVV10": 0.98, "r²SCAN": 1.15, "rev-vdW-DF2": 1.02, "PBE0-D3(BJ)": 1.17}, "products": {"r²SCAN+rVV10": 0.64, "r²SCAN": 0.8, "rev-vdW-DF2": 0.72, "PBE0-D3(BJ)": 0.81}}, "barrier_eV": {"r²SCAN+rVV10": 1.48, "r²SCAN": 1.49, "rev-vdW-DF2": 1.43, "PBE0-D3(BJ)": 1.56}, "r²SCAN+rVV10": {"zero-point_energies_to_add_eV": {"before the top": 0.07, "top": 0.04, "products": 0.12}, "top's_imaginary_wavenumber_with_the_rest_of_the_film_held_per_cm": 240, "bare_film": {"M's_neighbours_Å": "O 1.61, O 1.62, O 1.62, O 1.62", "X's_neighbours_Å": "Si 1.61, Si 1.62", "angles_at_X_from_M_degrees": [135], "distances_Å": {"M–X": 1.62}, "Bader_charges": {"M": 3.27, "X": -1.63}, "gap_at_Γ_eV": {"r²SCAN+rVV10": 5.02, "PBE0-D3(BJ)": 6.75}}, "before the top": {"distances_Å": {"M–X": 1.64, "M–Y": 3.79, "Y–H": 0.95, "X–H": 1.73}, "Bader_charges": {"M": 3.27, "X": -1.62, "Y": -0.8, "H": 0.76}, "Y's_neighbours_Å": "H 0.95", "gap_at_Γ_eV": {"r²SCAN+rVV10": 5.02, "PBE0-D3(BJ)": 6.75}}, "top": {"distances_Å": {"M–X": 1.78, "M–Y": 1.96, "Y–H": 1.4, "X–H": 1.06}, "Bader_charges": {"M": 3.26, "X": -1.54, "Y": -0.82, "H": 0.68}, "gap_at_Γ_eV": {"r²SCAN+rVV10": 5.03, "PBE0-D3(BJ)": 6.75}}, "products": {"distances_Å": {"M–X": 1.87, "M–Y": 1.67, "Y–H": 3.21, "X–H": 0.99}, "Bader_charges": {"M": 3.28, "X": -1.5, "Y": -0.86, "H": 0.67}, "Y's_neighbours_Å": "Si 1.67", "gap_at_Γ_eV": {"r²SCAN+rVV10": 5.03, "PBE0-D3(BJ)": 6.76}}, "atoms_about_M_at_the_top_Å": "Si(M) 0.00 0.00 0.00; O 0.09 0.59 1.51; O 1.25 -0.52 -0.92; O -0.48 1.39 -0.74; O(X) -1.48 -0.88 -0.45; F(Y) 0.12 -1.81 0.75; H(H) -1.03 -1.74 -0.02; Si 2.29 -1.77 -0.80; Si -3.03 -0.70 0.20; O -3.23 0.81 0.67; O -0.84 -1.23 3.15; O 3.05 -1.64 0.64; O -2.96 -1.66 1.49; O 1.67 -3.27 -0.97; O -4.01 -1.22 -0.94", "rates": {"25 °C": {"log10_prefactor_per_s": 12.2, "log10_rate_once_there_per_s": -12.7, "log10_rate_at_1_bar_per_s": -12.8, "its_range_over_the_methods": [-15.0, -12.6], "free_energy_of_reaction_eV": 1.18}, "400 °C": {"log10_prefactor_per_s": 11.8, "log10_rate_once_there_per_s": 0.8, "log10_rate_at_1_bar_per_s": -2.4, "its_range_over_the_methods": [-3.8, -2.4], "free_energy_of_reaction_eV": 1.78}, "900 °C": {"log10_prefactor_per_s": 11.7, "log10_rate_once_there_per_s": 5.3, "log10_rate_at_1_bar_per_s": 0.9, "its_range_over_the_methods": [0.1, 0.9], "free_energy_of_reaction_eV": 2.55}}}, "doubts": ["Some of these results are doubtful; see the notes after them."], "notes_on_the_results": {"doubts": ["The path's own end is only 0.13 eV under its top, so the way on to the products' lowest form may pass higher."]}}, {"cell": 2, "atoms_M_and_X": [31, 98], "chosen_for": "being typical", "outcome": "The path has one saddle. The barrier counts from another minimum of the molecule's, which lies 0.14 eV under the path's start. M and X stay bonded in the products.", "over_the_free_gas_and_the_bare_film_eV": {"before the top": {"r²SCAN+rVV10": -0.42, "r²SCAN": -0.26, "rev-vdW-DF2": -0.26, "PBE0-D3(BJ)": -0.25}, "top": {"r²SCAN+rVV10": 1.17, "r²SCAN": 1.33, "rev-vdW-DF2": 1.14, "PBE0-D3(BJ)": 1.33}, "products": {"r²SCAN+rVV10": 0.55, "r²SCAN": 0.71, "rev-vdW-DF2": 0.57, "PBE0-D3(BJ)": 0.72}}, "barrier_eV": {"r²SCAN+rVV10": 1.59, "r²SCAN": 1.58, "rev-vdW-DF2": 1.4, "PBE0-D3(BJ)": 1.58}, "r²SCAN+rVV10": {"zero-point_energies_to_add_eV": {"before the top": 0.07, "top": 0.03, "products": 0.1}, "top's_imaginary_wavenumber_with_the_rest_of_the_film_held_per_cm": 204, "bare_film": {"M's_neighbours_Å": "O 1.63, O 1.63, O 1.65, Si 2.38", "X's_neighbours_Å": "Si 1.63, Si 1.63", "angles_at_X_from_M_degrees": [147], "distances_Å": {"M–X": 1.63}, "Bader_charges": {"M": 2.4, "X": -1.64}, "gap_at_Γ_eV": {"r²SCAN+rVV10": 4.66, "PBE0-D3(BJ)": 6.37}}, "before the top": {"distances_Å": {"M–X": 1.63, "M–Y": 3.09, "Y–H": 0.96, "X–H": 3.84}, "Bader_charges": {"M": 2.4, "X": -1.64, "Y": -0.8, "H": 0.76}, "Y's_neighbours_Å": "H 0.96", "gap_at_Γ_eV": {"r²SCAN+rVV10": 4.7, "PBE0-D3(BJ)": 6.41}}, "top": {"distances_Å": {"M–X": 1.86, "M–Y": 1.97, "Y–H": 1.43, "X–H": 1.05}, "Bader_charges": {"M": 2.38, "X": -1.55, "Y": -0.83, "H": 0.68}, "gap_at_Γ_eV": {"r²SCAN+rVV10": 4.76, "PBE0-D3(BJ)": 6.47}}, "products": {"distances_Å": {"M–X": 1.81, "M–Y": 1.71, "Y–H": 3.33, "X–H": 1.0}, "Bader_charges": {"M": 2.62, "X": -1.54, "Y": -0.87, "H": 0.69}, "Y's_neighbours_Å": "Si 1.71", "gap_at_Γ_eV": {"r²SCAN+rVV10": 4.67, "PBE0-D3(BJ)": 6.38}}, "atoms_about_M_at_the_top_Å": "Si(M) 0.00 0.00 0.00; O -1.48 -0.63 -0.24; O -0.41 0.64 1.52; O(X) -0.03 1.29 -1.34; F(Y) 0.51 -0.91 -1.67; H(H) 0.37 0.49 -1.91; Si 2.33 -0.32 0.21; O 0.00 -2.31 1.17; Si -0.82 2.32 -2.44; O 0.07 1.99 -3.77; O -0.65 3.85 -1.95", "rates": {"25 °C": {"log10_prefactor_per_s": 12.9, "log10_rate_once_there_per_s": -14.0, "log10_rate_at_1_bar_per_s": -14.7, "its_range_over_the_methods": [-17.3, -14.1], "free_energy_of_reaction_eV": 1.06}, "400 °C": {"log10_prefactor_per_s": 12.4, "log10_rate_once_there_per_s": 0.6, "log10_rate_at_1_bar_per_s": -3.5, "its_range_over_the_methods": [-4.7, -3.3], "free_energy_of_reaction_eV": 1.62}, "900 °C": {"log10_prefactor_per_s": 12.3, "log10_rate_once_there_per_s": 5.5, "log10_rate_at_1_bar_per_s": 0.4, "its_range_over_the_methods": [-0.3, 0.5], "free_energy_of_reaction_eV": 2.36}}}}, {"cell": 2, "atoms_M_and_X": [35, 102], "chosen_for": "low products", "outcome": "The path has one saddle. The barrier counts from another minimum of the molecule's, which lies 0.07 eV under the path's start.", "over_the_free_gas_and_the_bare_film_eV": {"before the top": {"r²SCAN+rVV10": -0.47, "r²SCAN": -0.34, "rev-vdW-DF2": -0.4, "PBE0-D3(BJ)": -0.39}, "top": {"r²SCAN+rVV10": 0.73, "r²SCAN": 0.89, "rev-vdW-DF2": 0.81, "PBE0-D3(BJ)": 0.9}, "products": {"r²SCAN+rVV10": -1.02, "r²SCAN": -0.88, "rev-vdW-DF2": -0.74, "PBE0-D3(BJ)": -0.88}}, "barrier_eV": {"r²SCAN+rVV10": 1.2, "r²SCAN": 1.22, "rev-vdW-DF2": 1.21, "PBE0-D3(BJ)": 1.29}, "r²SCAN+rVV10": {"zero-point_energies_to_add_eV": {"before the top": 0.07, "top": 0.0, "products": 0.09}, "top's_imaginary_wavenumber_with_the_rest_of_the_film_held_per_cm": 456, "bare_film": {"M's_neighbours_Å": "O 1.61, O 1.63, O 1.63, O 1.63", "X's_neighbours_Å": "Si 1.63, Si 1.64", "angles_at_X_from_M_degrees": [139], "distances_Å": {"M–X": 1.63}, "Bader_charges": {"M": 3.26, "X": -1.63}, "gap_at_Γ_eV": {"r²SCAN+rVV10": 4.66, "PBE0-D3(BJ)": 6.37}}, "before the top": {"distances_Å": {"M–X": 1.63, "M–Y": 4.39, "Y–H": 0.95, "X–H": 4.07}, "Bader_charges": {"M": 3.26, "X": -1.63, "Y": -0.8, "H": 0.76}, "Y's_neighbours_Å": "H 0.95", "gap_at_Γ_eV": {"r²SCAN+rVV10": 4.68, "PBE0-D3(BJ)": 6.41}}, "top": {"distances_Å": {"M–X": 1.81, "M–Y": 1.93, "Y–H": 1.18, "X–H": 1.18}, "Bader_charges": {"M": 3.27, "X": -1.56, "Y": -0.79, "H": 0.68}, "gap_at_Γ_eV": {"r²SCAN+rVV10": 4.7, "PBE0-D3(BJ)": 6.41}}, "products": {"distances_Å": {"M–X": 3.4, "M–Y": 1.58, "Y–H": 2.85, "X–H": 0.97}, "Bader_charges": {"M": 3.28, "X": -1.46, "Y": -0.85, "H": 0.65}, "Y's_neighbours_Å": "Si 1.58", "gap_at_Γ_eV": {"r²SCAN+rVV10": 4.73, "PBE0-D3(BJ)": 6.44}}, "atoms_about_M_at_the_top_Å": "Si(M) 0.00 0.00 0.00; O 1.60 -0.25 -0.01; O -0.89 -1.12 0.78; O -0.17 1.26 1.08; O(X) -0.22 1.01 -1.48; F(Y) -0.27 -1.14 -1.53; H(H) -0.30 -0.05 -1.99; Si 2.59 -1.27 -0.77; Si -1.26 2.25 -1.91; O 1.84 -2.70 -0.82; O -2.69 1.59 -1.51; O -1.22 2.59 -3.49; O 0.25 -2.66 -3.69", "rates": {"25 °C": {"log10_prefactor_per_s": 13.0, "log10_rate_once_there_per_s": -7.3, "log10_rate_at_1_bar_per_s": -7.4, "its_range_over_the_methods": [-9.6, -7.4], "free_energy_of_reaction_eV": -0.53}, "400 °C": {"log10_prefactor_per_s": 12.2, "log10_rate_once_there_per_s": 3.2, "log10_rate_at_1_bar_per_s": -0.1, "its_range_over_the_methods": [-1.3, -0.1], "free_energy_of_reaction_eV": 0.01}, "900 °C": {"log10_prefactor_per_s": 11.9, "log10_rate_once_there_per_s": 6.7, "log10_rate_at_1_bar_per_s": 2.3, "its_range_over_the_methods": [1.6, 2.3], "free_energy_of_reaction_eV": 0.69}}}}, {"cell": 3, "atoms_M_and_X": [3, 49], "chosen_for": "a low top", "outcome": "The path has one saddle. The barrier counts from another minimum of the molecule's, which lies 0.06 eV under the path's start.", "over_the_free_gas_and_the_bare_film_eV": {"before the top": {"r²SCAN+rVV10": -0.53, "r²SCAN": -0.38, "rev-vdW-DF2": -0.39, "PBE0-D3(BJ)": -0.38}, "top": {"r²SCAN+rVV10": 0.16, "r²SCAN": 0.3, "rev-vdW-DF2": 0.21, "PBE0-D3(BJ)": 0.31}, "products": {"r²SCAN+rVV10": -0.87, "r²SCAN": -0.75, "rev-vdW-DF2": -0.73, "PBE0-D3(BJ)": -0.74}}, "barrier_eV": {"r²SCAN+rVV10": 0.69, "r²SCAN": 0.68, "rev-vdW-DF2": 0.6, "PBE0-D3(BJ)": 0.69}, "r²SCAN+rVV10": {"zero-point_energies_to_add_eV": {"before the top": 0.07, "top": -0.01, "products": 0.1}, "top's_imaginary_wavenumber_with_the_rest_of_the_film_held_per_cm": 540, "bare_film": {"M's_neighbours_Å": "O 1.62, O 1.63, O 1.65, Si 2.37", "X's_neighbours_Å": "Si 1.64, Si 1.65", "angles_at_X_from_M_degrees": [135], "distances_Å": {"M–X": 1.65}, "Bader_charges": {"M": 2.45, "X": -1.64}, "gap_at_Γ_eV": {"r²SCAN+rVV10": 4.81, "PBE0-D3(BJ)": 6.54}}, "before the top": {"distances_Å": {"M–X": 1.65, "M–Y": 2.86, "Y–H": 0.96, "X–H": 3.94}, "Bader_charges": {"M": 2.44, "X": -1.63, "Y": -0.81, "H": 0.76}, "Y's_neighbours_Å": "H 0.96", "gap_at_Γ_eV": {"r²SCAN+rVV10": 4.82, "PBE0-D3(BJ)": 6.55}}, "top": {"distances_Å": {"M–X": 1.81, "M–Y": 2.03, "Y–H": 1.26, "X–H": 1.13}, "Bader_charges": {"M": 2.37, "X": -1.56, "Y": -0.8, "H": 0.69}, "gap_at_Γ_eV": {"r²SCAN+rVV10": 4.84, "PBE0-D3(BJ)": 6.57}}, "products": {"distances_Å": {"M–X": 3.19, "M–Y": 1.62, "Y–H": 1.71, "X–H": 0.97}, "Bader_charges": {"M": 2.31, "X": -1.48, "Y": -0.86, "H": 0.68}, "Y's_neighbours_Å": "Si 1.62", "gap_at_Γ_eV": {"r²SCAN+rVV10": 4.89, "PBE0-D3(BJ)": 6.61}}, "atoms_about_M_at_the_top_Å": "Si(M) 0.00 0.00 0.00; O 0.98 -0.57 1.18; O 0.93 1.19 -0.65; O(X) -0.01 -0.91 -1.56; F(Y) -1.12 -1.69 0.15; H(H) -0.66 -1.65 -1.02; Si -1.91 1.06 0.87; Si 0.79 -0.84 -3.05; O -3.24 0.41 0.19; O 2.32 -0.48 -2.79; O 0.30 0.36 -4.00; O 0.55 -2.26 -3.74", "rates": {"25 °C": {"log10_prefactor_per_s": 13.7, "log10_rate_once_there_per_s": 1.9, "log10_rate_at_1_bar_per_s": 1.9, "its_range_over_the_methods": [0.6, 2.4], "free_energy_of_reaction_eV": -0.35}, "400 °C": {"log10_prefactor_per_s": 12.9, "log10_rate_once_there_per_s": 7.7, "log10_rate_at_1_bar_per_s": 4.4, "its_range_over_the_methods": [3.3, 4.4], "free_energy_of_reaction_eV": 0.2}, "900 °C": {"log10_prefactor_per_s": 12.7, "log10_rate_once_there_per_s": 9.7, "log10_rate_at_1_bar_per_s": 5.0, "its_range_over_the_methods": [4.3, 5.0], "free_energy_of_reaction_eV": 0.91}}}}], "run_times": ["r²SCAN+rVV10 relaxation of the film alone, in VASP, 3 runs (110 atoms): 232 to 290 s each on 16 vCPUs (AMD EPYC, Intel Xeon).", "a search for the reaction's paths with the learned potential PET-MAD and D3(BJ), 3 runs (112 atoms): 2,815 to 3,243 s each on 8 vCPUs (AMD EPYC).", "r²SCAN+rVV10 search for the saddle and its two sides, in VASP, with the learned potential PET-MAD choosing the steps, 6 runs (112 atoms): 1,610 to 3,086 s each on 16 vCPUs (AMD EPYC).", "r²SCAN+rVV10 relaxation of the products, in VASP, with the learned potential PET-MAD choosing the steps, 6 runs (112 atoms): 158 to 570 s each on 16 vCPUs (AMD EPYC).", "single points in r²SCAN+rVV10, then rev-vdW-DF2, then r²SCAN, then PBE0-D3(BJ), in VASP, 22 runs (2 to 112 atoms): 238 to 2,191 s each on 16 vCPUs (AMD EPYC, Intel Xeon).", "r²SCAN+rVV10 vibrations of the reacting atoms, by finite differences, in VASP, 24 runs (110 to 112 atoms): 566 to 1,867 s each on 16 vCPUs (AMD EPYC, Intel Xeon).", "r²SCAN+rVV10 single points with no spin, opposed spins and as a triplet, in VASP, 12 runs (112 atoms): 353 to 602 s each on 16 vCPUs (AMD EPYC, Intel Xeon).", "r²SCAN+rVV10 relaxation of the film once the gas is taken out, in VASP, with the learned potential PET-MAD choosing the steps, 6 runs (110 atoms): 167 to 356 s each on 16 vCPUs (AMD EPYC, Intel Xeon).", "r²SCAN+rVV10 relaxation and vibrations of the free gas, in VASP (2 atoms): 341 s on 16 vCPUs (Intel Xeon)."]}